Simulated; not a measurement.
{"formula": "BaSnS2", "space_group": "P2_1/c", "property": "an insulator's gap by self-consistent GW, the same whatever the starting functional", "method": {"name": "QSGW, starting from the crystal as relaxed in r²SCAN+rVV10", "program": "VASP 6.6.1; our DFT code", "as_run": ["QSGW, by VASP on top of our DFT code's G₀W₀, on the structure that r²SCAN+rVV10 relaxed in our DFT code, without spin–orbit coupling or phonons. Starting from HSE06, the levels and orbitals are iterated in both G and the screening."], "by_quantity": ["band gap, least direct gap: QSGW"], "in_general": "Quasiparticle self-consistent GW iterates the levels and orbitals until they reproduce themselves, so it doesn't depend on the starting functional. Its screening lacks the attraction between electrons and holes and is too weak, so its gaps were 0.55 eV wider than measured ones on average over 154 crystals (Großmann and colleagues, 2025). Spin–orbit coupling and phonons, which both narrow gaps, are left out. Our DFT code calculates the first step and VASP the further cycles. Our own scripts extrapolate the first step in plane waves and k-points, add the cycles' change, corrected for their coarse mesh, and interpolate onto denser bands."}, "notes": ["QSGW, by VASP on top of our DFT code's G₀W₀, on the structure that r²SCAN+rVV10 relaxed in our DFT code, without spin–orbit coupling or phonons. Starting from HSE06, the levels and orbitals are iterated in both G and the screening."], "values": {"band_gap_by_QSGW_in_eV": 3.14, "least_direct_gap_by_QSGW_in_eV": 3.31}, "structure": {"cell": {"a": 6.102, "b": 12.155, "c": 6.262, "beta": 97.26}, "sites": [["Ba", "4e", 0.063, 0.1188, 0.2594], ["Sn", "4e", 0.4527, 0.6317, 0.6979], ["S", "4e", 0.1311, 0.125, 0.7669], ["S", "4e", 0.4221, 0.6605, 0.1061]], "relaxed_in": "r²SCAN+rVV10", "starting_structure": "a measured one from the Crystallography Open Database"}, "notes_on_the_results": {"notes": ["Band gap by QSGW: 3.14 eV, indirect, from a point near k = (0.46, 0, −0.36) to the zone-boundary point k = (0.5, 0, 0). The least direct gap is 3.31 eV, at the zone-boundary point k = (0.5, 0, 0). Here k is in the reciprocal axes of the conventional cell.", "Between the two edge states HSE06 gives a gap of 2.38 eV, one step of GW from it gives 2.92 and QSGW gives 3.14.", "Spin–orbit coupling changes r²SCAN's gap by under 0.02 eV, which isn't included."], "on_the_method": {"caveats": ["The numerical error is about ±0.13 eV, its largest part from interpolating between the mesh's k-points."], "uncertainty_of_the_calculation": {"band gap": "0.13 eV"}}}, "run_times": {"this_calculation": ["Our DFT code, G₀W₀@HSE06 quasiparticle energies with their ground state (16 atoms, 8 k-points, 1,118 bands, 100 eV screening cutoff): 38 s on 16 vCPUs (AMD EPYC).", "Our DFT code, G₀W₀@HSE06 quasiparticle energies with their ground state (16 atoms, 16 k-points, 1,118 bands, 100 eV screening cutoff): 53 s on 60 vCPUs (AMD EPYC).", "Our DFT code, G₀W₀@r²SCAN quasiparticle energies with their ground state, 2 runs (16 atoms, 2 k-points): 20 s (1,118 bands, 100 eV screening cutoff) and 34 s (1,214 bands, 105 eV screening cutoff) on 4 vCPUs (AMD EPYC).", "Our DFT code, G₀W₀@r²SCAN quasiparticle energies with their ground state (16 atoms, 2 k-points, 2,305 bands, 165 eV screening cutoff): 26 s on 16 vCPUs (AMD EPYC).", "Our DFT code, G₀W₀@r²SCAN quasiparticle energies with their ground state (16 atoms, 2 k-points, 4,474 bands, 260 eV screening cutoff): 89 s on 60 vCPUs (AMD EPYC).", "Our DFT code, r²SCAN+rVV10 single point with band energies (16 atoms, 20 k-points, bands at 6 k-points): 9 s on 4 vCPUs (AMD EPYC).", "Our DFT code, r²SCAN single point (16 atoms, 20 k-points): 9 s on 4 vCPUs (AMD EPYC).", "Our DFT code, r²SCAN single point (16 atoms, 84 k-points): 9 s on 16 vCPUs (AMD EPYC).", "Our DFT code, r²SCAN single point with band energies, 3 runs (16 atoms, 20 k-points): from 9 s (bands at 33 k-points) to 11 s (bands at 64 k-points) on 16 vCPUs (AMD EPYC), summing to 30 s.", "Our DFT code, r²SCAN single point with band energies, 2 runs (16 atoms, 20 k-points): 8 s (bands at 2 k-points) and 15 s (bands at 11 k-points) on 4 vCPUs (AMD EPYC).", "Our DFT code, r²SCAN+SOC single point with band energies (16 atoms, 20 k-points, with a search for the band edges over many further k-points): 20 s on 16 vCPUs (AMD EPYC)."]}}